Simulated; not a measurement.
{"formula": "Mg2ZrIn5", "space_group": "I4/mmm", "property": "electric field gradients and quadrupole couplings", "method": {"name": "r²SCAN", "program": "dft", "known_error": "In our tests on 74 crystals, 83 quadrupole couplings of various elements lay typically 10% from the measured ones, and within 25% four times in five, though small ones can be far off."}, "notes": ["The gradients are for atoms at rest. Vzz is the tensor's principal value of largest size. A coupling is the size of eQVzz/h, for the isotope's tabulated quadrupole moment Q (Stone, IAEA, INDC(NDS)-0833, 2021). A site's number counts its element's sites in the structure's order.", "Spin–orbit coupling is left out, which can move the gradients at and beside In. In our tests it moved some heavy elements' by next to nothing, and Bi's in Bi₂Se₃ by over half."], "caution": "Some of these results are doubtful; see the notes after them.", "structure": {"cell": {"a": 7.634, "c": 6.334}, "sites": [["Mg", "4c", 0, 0.5, 0], ["Zr", "2a", 0, 0, 0], ["In", "2b", 0, 0, 0.5], ["In", "8f", 0.25, 0.25, 0.25]], "relaxed_in": "r²SCAN", "starting_structure": "a calculated one from the Alexandria database"}, "values": {"sites": {"Mg": {"Vzz_1e21_V_per_m2": 0.92, "asymmetry": 0.74, "isotope": "25Mg", "quadrupole_coupling_size_MHz": 4.43, "highest_NQR_line_MHz": 1.22}, "Zr": {"Vzz_1e21_V_per_m2": -1.82, "asymmetry": 0.0, "isotope": "91Zr", "quadrupole_coupling_size_MHz": 7.76, "highest_NQR_line_MHz": 2.33}, "In1": {"Vzz_1e21_V_per_m2": -11.4, "asymmetry": 0.0, "Vzz_axis": "along c (towards a neighbouring Zr)", "isotope": "115In", "quadrupole_coupling_size_MHz": 213, "highest_NQR_line_MHz": 35.5}, "In2": {"Vzz_1e21_V_per_m2": -11.1, "asymmetry": 0.24, "Vzz_axis": "towards a neighbouring Zr", "isotope": "115In", "quadrupole_coupling_size_MHz": 207, "highest_NQR_line_MHz": 34.4}}}, "ground_state": {"method": "r²SCAN", "program": "dft", "energy_above_hull_meV_per_atom": 95, "magnetic_order": "none"}, "notes_on_the_results": {"notes": ["By Löwdin's projections, In1's p orbital along the axis of Vzz holds 0.78 electrons, and the two across it 0.65 each on average; In2's p orbital along the axis of Vzz holds 0.84 electrons, and the two across it 0.78 each on average. These counts move charge from anions to cations, so they compare only between sites with like neighbours, and to about 0.03 electron. In our tests an imbalance of under 0.2 electron followed the gradient poorly.", "At Mg and Zr, a coarser mesh of k-points may change the gradient by up to a quarter, or by 0.04 × 10²¹ V/m² where it is small."]}, "run_times": {"this_property": ["r²SCAN single point with electric field gradients (8 atoms, 13×13×13 k-mesh): 9 s on 16 vCPUs (AMD EPYC).", "r²SCAN single point with electric field gradients (8 atoms, 10×10×10 k-mesh): 17 s on 4 vCPUs (AMD EPYC).", "r²SCAN single point (8 atoms, 8×8×8 k-mesh): 18 s on 4 vCPUs (AMD EPYC).", "Together these used 4.7 vCPU-minutes."]}}